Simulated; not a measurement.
{"formula": "Mg3HgO4", "space_group": "Pmn2_1", "property": "electric field gradients and quadrupole couplings", "method": {"name": "r²SCAN", "program": "dft", "known_error": "These runs use's own PAW data, which differ from the ground state's."}, "notes": ["The gradients are for atoms at rest. Vzz is the tensor's principal value of largest size. A coupling is the size of eQVzz/h, for the isotope's tabulated quadrupole moment Q (Stone, IAEA, INDC(NDS)-0833, 2021). A site's number counts its element's sites in the structure's order.", "Spin–orbit coupling is left out, which can move the gradients at and beside Hg. In our tests it moved some heavy elements' by next to nothing, and Bi's in Bi₂Se₃ by over half.", "We haven't compared a gradient at Hg with measurement, so the known error doesn't cover it.", "The remaining notes are on the crystal's structure and ground state.", "The gap in r²SCAN is typically 20 to 30% too narrow, by our tests."], "structure": {"cell": {"a": 6.709, "b": 5.802, "c": 5.372}, "sites": [["Mg", "2a", 0, 0.1748, 0], ["Mg", "4b", 0.2488, 0.6645, 0.9991], ["Hg", "2a", 0, 0.8349, 0.4976], ["O", "2a", 0, 0.2065, 0.3661], ["O", "2a", 0, 0.8409, 0.9268], ["O", "4b", 0.225, 0.3499, 0.8647]], "relaxed_in": "r²SCAN", "starting_structure": "a calculated one from the Alexandria database"}, "values": {"sites": {"Mg1": {"Vzz_1e21_V_per_m2": -0.94, "asymmetry": 0.11, "isotope": "25Mg", "quadrupole_coupling_size_MHz": 4.5, "highest_NQR_line_MHz": 1.35}, "Mg2": {"Vzz_1e21_V_per_m2": 0.53, "asymmetry": 0.66, "isotope": "25Mg", "quadrupole_coupling_size_MHz": 2.53, "highest_NQR_line_MHz": 0.709}, "Hg": {"Vzz_1e21_V_per_m2": 5.18, "asymmetry": 0.21, "Vzz_axis": "at 78° to its shortest bond (to O)", "isotope": "201Hg", "quadrupole_coupling_size_MHz": 48.5, "highest_NQR_line_MHz": 24.4}, "O1": {"Vzz_1e21_V_per_m2": 5.9, "asymmetry": 0.17, "isotope": "17O", "quadrupole_coupling_size_MHz": 3.65, "highest_NQR_line_MHz": 1.09}, "O2": {"Vzz_1e21_V_per_m2": 5.74, "asymmetry": 0.14, "isotope": "17O", "quadrupole_coupling_size_MHz": 3.56, "highest_NQR_line_MHz": 1.06}, "O3": {"Vzz_1e21_V_per_m2": 6.18, "asymmetry": 0.06, "isotope": "17O", "quadrupole_coupling_size_MHz": 3.83, "highest_NQR_line_MHz": 1.15}}}, "ground_state": {"method": "r²SCAN", "program": "dft", "energy_above_hull_meV_per_atom": 128, "magnetic_order": "none"}, "run_times": {"this_property": ["r²SCAN single point with electric field gradients (16 atoms, 200 k-points): 59 s on 4 vCPUs (Intel Xeon)."]}}